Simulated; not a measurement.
{"material": "amorphous Ge₃₀Sb₁₆As₈Te₄₆", "family": "selector and phase-change alloys", "design": {"base": "Te", "second": "As", "second_percent": 8, "third": "Sb", "third_percent": 16, "fourth": "Ge", "fourth_percent": 30}, "nominal_atomic_percent": {"As": 8.0, "Ge": 30.0, "Sb": 16.0, "Te": 46.0}, "method": "A learned potential (a NEP) cooled 6 melts of about 100 atoms (starting temperature 1200 K) at 0.7 to 2.1 K/ps, under 0.3 GPa, and another, PET-MAD, annealed them. r²SCAN+rVV10 then relaxed each glass's atoms and volume at 0 K. The melts were cooled under a load, which was chosen to bring six trial glasses near their measured densities. So fast a quench leaves more disorder than a real glass has, and the composition may really crystallise or unmix. The cells were relaxed in r²SCAN+rVV10 at one k-point, without spin, first by VASP and then more tightly by our DFT code, which moved a cell's atoms by up to 0.58 Å. The density, the neighbours, the spectrum and HSE06's levels are our DFT code's, of the cells as it left them. The moduli, the formation energy and any dielectric constant are VASP's, of the cells as VASP had left them. A cell counts as relaxed if no force is over 0.15 eV/Å. A learned potential proposes how the ions follow a strain or a field, and directions in which it slides are pinned. That can leave one cell's modulus a fifth too high. The moduli are Voigt's averages, an upper bound. Neighbours are counted within 0.4 Å of the sum of their covalent radii but not across four-membered rings, and their means are over the atoms. The mean bond length averages each kind of bond's median. The formation energy is from the elements' crystals and molecules, whose runs had their own cutoff and k-meshes, with no correction. The electrons' responses are plain r²SCAN's. The spectrum is our DFT code's, of independent electrons on a 2×2×2 mesh, with the empty bands raised by HSE06's shift. Tauc's line is fitted where α is 100,000 to 400,000 per cm. The index is at 1550 nm, from that spectrum alone. The index leaves out the defects' absorption, below the Tauc gap or under 0.25 eV in r²SCAN. A nearly gapless cell's index can be a fifth from the others'. The gap between a cell's HSE06 levels is left out where its gap at Γ in r²SCAN+rVV10 is under 0.25 eV, as such a cell may have a lower state with spin. In plain r²SCAN the mean gap of the cells whose HSE06 gaps are given is 0.51 eV at Γ, but 0.33 eV on the spectrum's mesh, so a gap at Γ can overstate a cell's band gap.", "check_against_measurements": {"summary": "Against measurements on chalcogenide films and glasses, this method's mean error, and its root-mean-square error in a change, were: density 3% low and 4% (32 cases, and 1 with no value); Young's modulus 14% low and 20% (32 cases); index 7% high and 11% (18 cases); dielectric constant κ 4% high and 24% (8 cases, and 2 with no value); Tauc gap 22% low and 29% (27 cases). Over amorphous materials of all sorts, they were 1% high and 2% for 50 bond lengths, and 1% high and 13% for 53 coordination numbers. Between like materials the Tauc gap did no better than predicting no change. There were too few cases to judge dielectric constant κ. No formation energy or thermal conductivity was compared. The check didn't have our DFT code's relaxation, spectra and levels, so the errors with those are untested.", "properties": {"density": {"bar": "met", "least_change_taken_as_resolved": "10%"}, "Young's modulus": {"bar": "missed, with an error in a change of 20%, against a bar of 13% and 44% for predicting no change", "least_change_taken_as_resolved": "22%"}, "refractive index": {"bar": "missed, with an error in a change of 11%, against a bar of 3.5% and 22% for predicting no change", "least_change_taken_as_resolved": "13%"}, "mean bond length": {"bar": "missed, with an error in a change of 2.7% among films, against a bar of 2% and 22% for predicting no change", "least_change_taken_as_resolved": "4%"}, "mean coordination number": {"bar": "missed, with an error in a change of 13% (15% among films), against a bar of 10% and 69% for predicting no change", "least_change_taken_as_resolved": "17%"}}, "failed": {"Tauc gap, between like materials": "an error in a change of 29%, against a bar of 9% and 24% for predicting no change"}}, "density_g_per_cm3": {"mean": 5.607, "standard_error": 0.037, "cells": 6}, "youngs_modulus_gpa": null, "refractive_index": {"mean": 4.745, "standard_error": 0.078, "cells": 6}, "tauc_gap_ev": {"mean": 0.58, "standard_error": 0.043, "cells": 6}, "mean_coordination": {"mean": 2.893, "standard_error": 0.01, "cells": 6}, "mean_bond_length_angstrom": {"mean": 2.72, "standard_error": 0.005, "cells": 6}, "formation_energy_ev_per_atom": {"mean": 0.058, "standard_error": 0.001, "cells": 6}, "reuss_lower_bound_on_youngs_modulus_gpa": null, "neighbours": {"As": {"As": {"number": 0.5, "median_distance_angstrom": 2.465}, "Ge": {"number": 1.396, "median_distance_angstrom": 2.48}, "Sb": {"number": 0.896, "median_distance_angstrom": 2.704}, "Te": {"number": 0.417, "median_distance_angstrom": 2.646}}, "Ge": {"As": {"number": 0.372, "median_distance_angstrom": 2.48}, "Ge": {"number": 0.633, "median_distance_angstrom": 2.541}, "Sb": {"number": 0.189, "median_distance_angstrom": 2.727}, "Te": {"number": 2.333, "median_distance_angstrom": 2.708}}, "Sb": {"As": {"number": 0.448, "median_distance_angstrom": 2.704}, "Ge": {"number": 0.354, "median_distance_angstrom": 2.727}, "Sb": {"number": 0.354, "median_distance_angstrom": 2.913}, "Te": {"number": 2.042, "median_distance_angstrom": 2.89}}, "Te": {"As": {"number": 0.072, "median_distance_angstrom": 2.646}, "Ge": {"number": 1.522, "median_distance_angstrom": 2.708}, "Sb": {"number": 0.71, "median_distance_angstrom": 2.89}}}, "spectrum": {"note": "Near and below the gap it includes the defect states that so fast a quench leaves. There one cell's transition can dominate, and so coarse a mesh can exaggerate it.", "photon_energy_ev": [0.1, 0.6, 1.1, 1.6, 2.1, 2.6, 3.1, 3.6], "epsilon_2": [0.0, 6.112, 8.884, 14.779, 18.579, 19.113, 18.229, 16.458]}, "each_cells_hse06_gap_between_levels_at_gamma_ev": [null, 0.446, 0.642, 0.995, null, 0.801], "hse06_shift_of_the_spectrum_ev": 0.245, "each_cells_refractive_index": [4.988, 4.938, 4.542, 4.565, 4.689, 4.794], "notes_on_the_results": {"why_null": "Values of youngs_modulus_gpa and reuss_lower_bound_on_youngs_modulus_gpa that aren't known to be sound are left out.", "remarks": ["1 of the 6 melts showed Bragg peaks at first, and ended amorphous only when cooled again, faster.", "Cell 1 gave no response to a field. As VASP had left it, its gap in r²SCAN is under 0.25 eV, which is too narrow for a finite field.", "Cell 2 gave no response to a field. As VASP had left it, its gap in r²SCAN is under 0.25 eV, which is too narrow for a finite field.", "Cell 3 gave no response to a field. As VASP had left it, its electrons didn't converge along every axis, and its response is left out.", "HSE06's highest filled and lowest empty levels at Γ may be a defect's.", "HSE06's shift is how much further apart it puts the six levels on each side of the gap, on average, than r²SCAN does.", "Tauc's line is fitted to the cells' mean r²SCAN spectrum of independent electrons, raised by HSE06's shift, where α is 100,000 to 400,000 cm⁻¹.", "The cells that have a spectrum have a mean density of 5.607 g/cm³.", "These cells' mean spectrum absorbs at the index's wavelength (α is about 50,000 cm⁻¹), so that figure is the real part."]}, "run_times": ["melt and quench on a learned NEP in LAMMPS, and an anneal on PET-MAD-S 1.6, 6 runs (100 atoms): 952 to 1,288 s each on 4 vCPUs (Intel Xeon).", "r²SCAN+rVV10 relaxation in our DFT code, 6 runs (100 atoms): 70 to 184 s each on 8 vCPUs (AMD EPYC, Intel Xeon).", "r²SCAN optical spectrum and HSE06 levels in our DFT code, 6 runs (100 atoms): 113 to 352 s each on 16 vCPUs (AMD EPYC, Intel Xeon)."]}